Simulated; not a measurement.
{"material": "Re(0001) on Mo-ended SrMoO₃(001) (cubic perovskite structure)", "family": "metal films on metallic oxides", "design": {"metal": "Re(0001)", "substrate": "SrMoO3(001):Mo"}, "interface": "Re(0001) on Mo-ended SrMoO₃(001) (cubic perovskite structure)", "metal_structure": "hcp", "model": "A clean film on a clean face, at 0 K. It is strained to a common cell with at least six of its atoms to a layer, and never to a smaller one or a multiple of that, even where the two lattices match, so it usually meets the face at many different sites. The work of adhesion is the work to part them, or twice the metal's surface energy if that is less. The contact angle follows from it by the Young–Dupré equation.", "method": "r²SCAN+rVV10 with PAW at 450 eV, in the DFT code. The learned potential PET-MAD searched for the face's reconstruction and the film's placing, and DFT relaxed the lowest that it found, with the ceramic's lower half held and the film's outer layers rigid. There is no dipole correction. Each material's crystal and surface energy, and an insulator's band edges, were calculated once beforehand, and aren't among this design's timed runs.", "check_against_measurements": {"summary": "No measurement of wetting was found for these crystals, so the values are unchecked. On insulating oxides and halides, the same method's changes were 0.73 J/m² off, against 0.84 for predicting none.", "properties": {}}, "warnings": ["This face's ending names its highest atoms, or an ionic crystal's highest cation, which needn't make up its whole outer plane."], "caution": "Some of these results are doubtful; see the notes after them.", "work_of_adhesion_J_per_m2": 2.97, "work_to_part_J_per_m2": 2.97, "work_to_part_before_sides_relax_J_per_m2": 4.94, "work_to_part_by_PET_MAD_J_per_m2": 2.46, "given_back_as_sides_relax_J_per_m2": {"film": 0.59, "ceramic": 1.38}, "contact_angle_degrees": 94, "metal_surface_energy_J_per_m2": 3.21, "ceramic_surface_energy_mean_of_both_faces_J_per_m2": 1.56, "first_layer_above_highest_ceramic_atom_angstrom": 2.01, "first_layer_to_nearest_ceramic_atom": {"Re–Sr": {"least_angstrom": 4.28, "mean_angstrom": 4.55, "film_atoms": 12, "film_atoms_near_the_least": 7, "near_means_within_angstrom": 0.35}, "Re–O": {"least_angstrom": 2.1, "mean_angstrom": 2.7, "film_atoms": 12, "film_atoms_near_the_least": 6, "near_means_within_angstrom": 0.35}, "Re–Mo": {"least_angstrom": 2.33, "mean_angstrom": 2.74, "film_atoms": 12, "film_atoms_near_the_least": 7, "near_means_within_angstrom": 0.35}}, "in_the_top_angstrom_of_a_cell_of_the_bare_face": "2 O and 1 Mo", "area_angstrom2": 78.4, "film_principal_strains": [0.0176, -0.0208], "angle_as_laid_between_film_shortest_in_plane_bond_and_face_shortest_repeat_degrees": 14.0, "k_mesh": [5, 2, 1], "crystals": ["SrMoO₃ is indexed in Pm-3m, with a = 3.961 Å, as DFT relaxed it. It started from the Materials Project's entry mp-18747, which PET-MAD relaxed first."], "structure_relaxed_by_PET_MAD": {"cell_angstrom": [[3.961, 3.961, 0.0], [-7.922, 11.883, 0.0], [0.0, 0.0, 30.022]], "elements": ["Sr", "Sr", "Sr", "Sr", "Sr", "O", "O", "O", "O", "O", "Mo", "Mo", "Mo", "Mo", "Mo", "O", "O", "O", "O", "O", "O", "O", "O", "O", "O", "Sr", "Sr", "Sr", "Sr", "Sr", "O", "O", "O", "O", "O", "Mo", "Mo", "Mo", "Mo", "Mo", "O", "O", "O", "O", "O", "O", "O", "O", "O", "O", "Sr", "Sr", "Sr", "Sr", "Sr", "O", "O", "O", "O", "O", "Mo", "Mo", "Mo", "Mo", "Mo", "O", "O", "O", "O", "O", "O", "O", "O", "O", "O", "Re", "Re", "Re", "Re", "Re", "Re", "Re", "Re", "Re", "Re", "Re", "Re", "Re", "Re", "Re", "Re", "Re", "Re", "Re", "Re", "Re", "Re", "Re", "Re", "Re", "Re", "Re", "Re", "Re", "Re", "Re", "Re", "Re", "Re", "Re", "Re", "Re", "Re", "Re", "Re", "Re", "Re", "Re", "Re", "Re", "Re", "Re", "Re"], "positions_angstrom": [[-1.969, 9.906, 5.728], [-5.93, 9.906, 5.728], [-5.93, 13.867, 5.728], [1.992, 5.946, 5.728], [-1.969, 5.946, 5.728], [-3.965, 7.921, 5.5], [-3.965, 11.882, 5.5], [3.957, 3.96, 5.5], [-0.004, 3.96, 5.5], [-0.004, 7.921, 5.5], [-3.961, 7.923, 7.504], [-3.962, 11.884, 7.504], [-0.0, 0.001, 7.504], [-0.0, 3.962, 7.504], [-0.0, 7.923, 7.504], [-1.981, 7.923, 7.519], [-1.981, 11.884, 7.519], [-5.942, 11.884, 7.519], [1.98, 3.962, 7.519], [-1.981, 3.962, 7.519], [-3.961, 9.903, 7.52], [-3.961, 13.864, 7.52], [0.0, 1.981, 7.52], [0.0, 5.942, 7.52], [-3.961, 5.942, 7.52], [-1.98, 9.902, 9.514], [-5.941, 9.902, 9.514], [1.98, 1.98, 9.514], [1.98, 5.941, 9.514], [-1.98, 5.941, 9.514], [-3.961, 7.922, 9.514], [-3.961, 11.883, 9.514], [0.0, 0.0, 9.514], [-0.0, 3.961, 9.514], [-0.0, 7.922, 9.514], [-3.958, 7.919, 11.476], [-3.966, 11.888, 11.478], [-0.022, 0.023, 11.5], [-0.0, 3.963, 11.495], [0.019, 7.904, 11.507], [-1.972, 7.917, 11.513], [-1.978, 11.886, 11.329], [-5.95, 11.893, 11.51], [1.968, 3.961, 11.426], [-1.968, 3.968, 11.434], [-3.96, 9.901, 11.328], [-3.965, 13.873, 11.508], [0.003, 1.994, 11.424], [0.001, 5.931, 11.434], [-3.952, 5.934, 11.512], [-2.022, 9.937, 13.48], [-5.9, 9.856, 13.481], [-6.008, 13.927, 13.599], [1.975, 5.95, 13.813], [-1.945, 5.905, 13.584], [-4.134, 8.102, 13.374], [-3.767, 11.693, 13.349], [-8.1, 12.068, 13.446], [0.004, 3.955, 13.475], [0.162, 7.764, 13.46], [-3.934, 7.898, 15.631], [-3.997, 11.923, 15.654], [-7.772, 11.738, 15.54], [-0.03, 4.003, 15.86], [-0.15, 8.077, 15.583], [-2.052, 7.996, 14.997], [-1.99, 11.916, 15.572], [-5.868, 11.817, 14.962], [2.034, 3.874, 15.628], [-2.05, 4.084, 15.611], [-3.974, 9.913, 15.573], [-3.903, 13.796, 14.961], [0.105, 1.934, 15.628], [-0.106, 6.018, 15.612], [-4.042, 6.02, 14.995], [-1.952, 11.902, 17.701], [-0.003, 13.849, 17.706], [-2.679, 14.58, 17.92], [-0.741, 16.602, 17.906], [-3.32, 17.174, 17.624], [-5.276, 15.22, 17.626], [-5.922, 17.817, 18.105], [-3.9, 19.759, 18.176], [-6.513, 20.421, 17.667], [-4.561, 22.373, 17.672], [-7.157, 23.017, 17.924], [-9.188, 21.09, 17.858], [-1.446, 13.346, 19.958], [0.516, 15.345, 19.93], [-2.144, 15.992, 20.075], [-4.093, 14.043, 20.076], [-2.732, 18.592, 20.136], [-4.734, 16.634, 19.986], [-5.478, 19.325, 20.148], [-3.465, 21.337, 20.15], [-6.072, 21.932, 20.041], [-8.074, 19.973, 19.917], [-6.764, 24.601, 20.025], [-8.74, 22.625, 20.026], [-1.917, 11.835, 22.296], [0.063, 13.816, 22.296], [-2.577, 14.476, 22.296], [-0.597, 16.456, 22.296], [-3.238, 17.116, 22.296], [-5.218, 15.136, 22.296], [-5.878, 17.777, 22.296], [-3.898, 19.757, 22.296], [-6.538, 20.417, 22.296], [-4.558, 22.398, 22.296], [-7.198, 23.058, 22.296], [-9.179, 21.077, 22.296], [-1.477, 13.376, 24.522], [0.503, 15.356, 24.522], [-2.137, 16.016, 24.522], [-4.118, 14.036, 24.522], [-2.798, 18.657, 24.522], [-4.778, 16.676, 24.522], [-5.438, 19.317, 24.522], [-3.458, 21.297, 24.522], [-6.098, 21.958, 24.522], [-8.079, 19.977, 24.522], [-6.758, 24.598, 24.522], [-8.739, 22.618, 24.522]]}, "structure_relaxed_by_DFT": {"cell_angstrom": [[3.961, 3.961, 0.0], [-7.922, 11.883, 0.0], [0.0, 0.0, 30.022]], "elements": ["Sr", "Sr", "Sr", "Sr", "Sr", "O", "O", "O", "O", "O", "Mo", "Mo", "Mo", "Mo", "Mo", "O", "O", "O", "O", "O", "O", "O", "O", "O", "O", "Sr", "Sr", "Sr", "Sr", "Sr", "O", "O", "O", "O", "O", "Mo", "Mo", "Mo", "Mo", "Mo", "O", "O", "O", "O", "O", "O", "O", "O", "O", "O", "Sr", "Sr", "Sr", "Sr", "Sr", "O", "O", "O", "O", "O", "Mo", "Mo", "Mo", "Mo", "Mo", "O", "O", "O", "O", "O", "O", "O", "O", "O", "O", "Re", "Re", "Re", "Re", "Re", "Re", "Re", "Re", "Re", "Re", "Re", "Re", "Re", "Re", "Re", "Re", "Re", "Re", "Re", "Re", "Re", "Re", "Re", "Re", "Re", "Re", "Re", "Re", "Re", "Re", "Re", "Re", "Re", "Re", "Re", "Re", "Re", "Re", "Re", "Re", "Re", "Re", "Re", "Re", "Re", "Re", "Re", "Re"], "positions_angstrom": [[-1.969, 9.906, 5.728], [-5.93, 9.906, 5.728], [-5.93, 13.867, 5.728], [1.992, 5.946, 5.728], [-1.969, 5.946, 5.728], [-3.965, 7.921, 5.5], [-3.965, 11.882, 5.5], [3.957, 3.96, 5.5], [-0.004, 3.96, 5.5], [-0.004, 7.921, 5.5], [-3.961, 7.923, 7.504], [-3.962, 11.884, 7.504], [-0.0, 0.001, 7.504], [-0.0, 3.962, 7.504], [-0.0, 7.923, 7.504], [-1.981, 7.923, 7.519], [-1.981, 11.884, 7.519], [-5.942, 11.884, 7.519], [1.98, 3.962, 7.519], [-1.981, 3.962, 7.519], [-3.961, 9.903, 7.52], [-3.961, 13.864, 7.52], [0.0, 1.981, 7.52], [0.0, 5.942, 7.52], [-3.961, 5.942, 7.52], [-1.98, 9.902, 9.514], [-5.941, 9.902, 9.514], [1.98, 1.98, 9.514], [1.98, 5.941, 9.514], [-1.98, 5.941, 9.514], [-3.961, 7.922, 9.514], [-3.961, 11.883, 9.514], [0.0, 0.0, 9.514], [0.0, 3.961, 9.514], [0.0, 7.922, 9.514], [-3.959, 7.921, 11.464], [-3.958, 11.88, 11.468], [-0.016, 0.016, 11.483], [0.002, 3.959, 11.466], [0.019, 7.903, 11.489], [-1.974, 7.915, 11.514], [-1.977, 11.882, 11.323], [-5.944, 11.886, 11.514], [1.973, 3.957, 11.398], [-1.969, 3.962, 11.416], [-3.959, 9.9, 11.326], [-3.964, 13.866, 11.513], [0.004, 1.988, 11.398], [-0.001, 5.931, 11.417], [-3.953, 5.936, 11.512], [-2.006, 9.928, 13.464], [-5.897, 9.858, 13.458], [-5.985, 13.91, 13.583], [1.987, 5.94, 13.759], [-1.947, 5.91, 13.579], [-4.137, 8.098, 13.366], [-3.764, 11.69, 13.349], [-8.081, 12.043, 13.417], [0.019, 3.94, 13.4], [0.145, 7.78, 13.431], [-3.928, 7.891, 15.627], [-3.985, 11.909, 15.631], [-7.76, 11.724, 15.531], [-0.011, 3.979, 15.798], [-0.142, 8.066, 15.559], [-2.056, 7.992, 14.999], [-1.984, 11.89, 15.628], [-5.86, 11.809, 14.966], [2.034, 3.869, 15.571], [-2.022, 4.07, 15.567], [-3.963, 9.908, 15.627], [-3.886, 13.785, 14.967], [0.099, 1.932, 15.571], [-0.104, 5.987, 15.566], [-4.03, 6.019, 14.998], [-1.956, 11.892, 17.732], [-0.004, 13.844, 17.73], [-2.687, 14.576, 17.924], [-0.774, 16.624, 17.924], [-3.36, 17.19, 17.603], [-5.301, 15.25, 17.606], [-5.933, 17.821, 18.106], [-3.908, 19.755, 18.123], [-6.506, 20.413, 17.599], [-4.563, 22.354, 17.602], [-7.132, 22.98, 17.925], [-9.191, 21.078, 17.869], [-1.478, 13.367, 19.956], [0.486, 15.363, 19.894], [-2.171, 15.997, 20.026], [-4.108, 14.06, 20.026], [-2.746, 18.596, 20.071], [-4.768, 16.657, 19.991], [-5.482, 19.336, 20.094], [-3.486, 21.332, 20.094], [-6.088, 21.938, 20.049], [-8.099, 19.988, 19.896], [-6.788, 24.597, 19.962], [-8.748, 22.636, 19.963], [-1.949, 11.856, 22.273], [0.031, 13.837, 22.273], [-2.61, 14.497, 22.273], [-0.629, 16.478, 22.273], [-3.27, 17.138, 22.273], [-5.25, 15.157, 22.273], [-5.91, 17.798, 22.273], [-3.93, 19.778, 22.273], [-6.57, 20.438, 22.273], [-4.59, 22.419, 22.273], [-7.231, 23.079, 22.273], [-9.211, 21.099, 22.273], [-1.509, 13.397, 24.498], [0.471, 15.377, 24.498], [-2.17, 16.037, 24.498], [-4.15, 14.057, 24.498], [-2.83, 18.678, 24.498], [-4.81, 16.698, 24.498], [-5.47, 19.338, 24.498], [-3.49, 21.319, 24.498], [-6.13, 21.979, 24.498], [-8.111, 19.998, 24.498], [-6.791, 24.619, 24.498], [-8.771, 22.639, 24.498]]}, "notes_on_the_results": {"known_limit": "There is no Hubbard U, and no spin unless the metal is a magnet, so the oxide's metal ions at the cut face may be poorly described. ", "warnings": ["The ceramic's top, from which the height is taken, is at its highest Mo, and 0.40 Å above the bare face's. Of the atoms in its outer 1 Å, 5 of 5 Mo have risen by 0.18 to 0.45 Å, 6 of 10 O have risen by 0.17 to 0.23 Å and 4 of 10 O have sunk by 0.40 to 0.43 Å."]}, "run_times": ["search of a film's placings with PET-MAD (123 atoms): 111 s on 16 vCPUs (AMD EPYC).", "r²SCAN+rVV10 relaxation of a slab, 6 runs (48 to 123 atoms): 87 to 1,401 s each on 16 vCPUs (AMD EPYC)."]}